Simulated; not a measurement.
{"formula": "Ba4NiFe3O12", "space_group": "R-3m", "property": "orbital make-up of the electronic states", "method": {"name": "r²SCAN+U (U = 2.4 eV on Ni and 2.5 eV on Fe), with Löwdin's projections of the states", "program": "our DFT code", "known_error": "In our tests on eleven compounds of Cr to Ni, VASP's U, which acts on other orbitals than our DFT code's, gave the d states 1 to 9 points more of the valence edge, in one made the lowest empty state another band's, and moved the d states' centre up by up to 0.4 eV and the anion's p down by up to 0.6 in the five where those were compared, while another choice of orbitals often changes a share by 10 to 60% of itself."}, "notes": ["Our DFT code projects the states on free atoms' orbitals, made orthogonal by Löwdin's method, and our own script averages over energy, so counts and shares are approximate.", "A shell's centre is the mean energy of the middle 80% of its filled states, over all its element's atoms, and its marks are the means around their 10% and 90% points. Its count includes its share of the bonds, so a formally empty shell has one too.", "What a shell has below the lowest energy that is counted, as in the 2s bands of N, O and F, is left out, so its count can be short.", "Energies are from the Fermi level, and states are counted down to −12 eV, or −17 for Ba 5p. A shell may have gaps between its marks, so its centre is a mean and needn't be a level. Weight in a distant band can pull a mark far out, and the centre too.", "The U lowers the filled states of the shell that it acts on and raises the empty ones, so these figures depend on its size.", "Densities of states are of both spins, and are converged to about 5%, except beside narrow peaks and in dips. Those at the Fermi level are averaged over about 0.1 eV, so beside a steep edge they take in its tail.", "The rest of the states lies in shells that aren't named, such as most elements' outer s, or in no orbital, as between the atoms. Most metals' empty p shells aren't projected on, so their neighbours' counts and shares take in part of that weight.", "The empty d shell of Ba is projected on for the shares, and not for the counts.", "The d shell of Ba is wide enough to take in part of the neighbours' states, so its weight at the Fermi level can be too high.", "These states are calculated without spin–orbit coupling, which would split Ba 5p.", "The remaining notes are on the crystal's structure and ground state.", "r²SCAN+U can choose the wrong magnetic order, or give one to a crystal that really has none."], "caution": "The crystal's structure or ground state is in some doubt; see the notes after the results.", "values": {"filled_shells": {"Ba 5p": {"electrons_per_atom": 5.9, "centre_eV": -11.01, "lower_mark_eV": -11.3, "upper_mark_eV": -9.6}, "Ni 3d": {"electrons_per_atom": 8.0, "centre_eV": -4.47, "lower_mark_eV": -6.0, "upper_mark_eV": -1.9}, "Fe 3d": {"electrons_per_atom": 5.6, "centre_eV": -6.22, "lower_mark_eV": -7.6, "upper_mark_eV": -2.6}, "O 2p": {"electrons_per_atom": 5.1, "centre_eV": -2.84, "lower_mark_eV": -5.8, "upper_mark_eV": -1.2}}, "states_at_the_fermi_level_per_eV_per_atom": 0.13, "mean_states_per_eV_per_atom_in_ranges_from_the_fermi_level": {"−1.5 to 0 eV": 0.51, "−0.3 to 0 eV": 0.1, "0 to 0.3 eV": 0.2, "0 to 1.5 eV": 0.24}, "shares_at_the_fermi_level_percent": {"O 2p": 70, "Fe 3d": 23, "Ba 5d": 2, "Ni 3d": 1, "the rest": 4}, "states_at_the_fermi_level_per_eV_per_atom_of_its_element": {"Ba 5d": 0.013, "Ni 3d": 0.019, "Fe 3d": 0.2, "O 2p": 0.16}}, "structure": {"cell": {"a": 5.666, "c": 27.812}, "sites": [["Ba", "6c", 0, 0, 0.2123], ["Ba", "6c", 0, 0, 0.372], ["Ni", "3a", 0, 0, 0], ["Fe", "3b", 0, 0, 0.5], ["Fe", "6c", 0, 0, 0.0904], ["O", "18h", 0.1473, 0.8527, 0.9574], ["O", "18h", 0.1653, 0.8347, 0.1263]], "relaxed_in": "r²SCAN+U (U = 2.4 eV on Ni and 2.5 eV on Fe)", "starting_structure": "a calculated one from the Open Quantum Materials Database"}, "ground_state": {"method": "r²SCAN+U", "program": "our DFT code", "energy_above_hull_meV_per_atom": 9, "magnetic_order": "ferromagnetic", "kind_of_order_is_decided_in_this_method": false}, "notes_on_the_results": {"notes": ["Within 1.5 eV of the Fermi level the density of states, per eV and atom and averaged over about 0.1 eV, is highest (1.26) at −1.45 eV. It stays above half of that from −2.83 to −0.93 eV, which reaches beyond those 1.5 eV. Unaveraged, it is under 0.002, as in a gap or a very light band, from about −0.63 to −0.38 eV.", "The remaining notes are on the crystal's structure and ground state.", "The magnetic order is undecided, since the lowest states are too close to rank with confidence.", "The Fe ions lie on a symmetry axis and, by a rough count from the net moment, may have their d level partly filled, and no run started from a Jahn–Teller distortion that alternates from ion to ion. So r²SCAN+U could have missed a gap that needs such a distortion, or an order of the orbitals or charges.", "The electrons with a U may settle in several states, and this is the lowest that a search found in this cell.", "The crystal comes out as a metal with its U, which suits insulators: a U favours moments, and an order of charges or orbitals that would open a gap can be missed."]}, "run_times": {"this_property": ["Our DFT code, r²SCAN+U single point with density of states, 2 runs (20 atoms, 8×8×8 k-mesh, 14×14×14 k-mesh for the density of states, spin-polarised): 2.4 to 2.5 min each on 16 vCPUs (AMD EPYC).", "Of these, the runs added for the analysis of the shells (methods run: r²SCAN+U) used 40 vCPU-minutes.", "Of these, the runs added for the analysis of the Fermi level (methods run: r²SCAN+U) used 39 vCPU-minutes.", "A calculation may also rest on runs that weren't added for it."]}}